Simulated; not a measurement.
{"reaction": "SnMe4 + HF → SnMe3F + CH4", "what": "Exchange of Me in tetramethyltin with HF, in the gas", "ligands": {"Me": "methyl"}, "about": "Each species is calculated as one uncharged molecule in vacuum, in its lowest form found, whatever its form in a real solid, liquid or vapour. Molecules are chosen to fill series, and some have never been made.", "series": ["Exchange of Me in MMe4 with HF, in the gas", "Exchange of X in SnX4 with HF, in the gas", "Exchange of Me in SnMe4 with a co-reactant, in the gas"], "method": {"program": "The DFT code, in Gaussian basis sets, with all electrons and scalar relativity (X2C).", "structures": "Shapes, conformers and spins were searched with the learned potential OrbMol-v2. The lowest few of each spin were then relaxed in PBE0-D3(BJ), which also gave the harmonic vibrations. That used x2c-TZVPPall on C and H, and the energies' basis on other atoms.", "energies": "Single points on those structures, each with a search for lower electronic states, in x2c-TZVPPall (quadruple zeta from K on) with added diffuse functions, and with no counterpoise correction. Open shells are unrestricted, and so is a singlet where that lowers it. Each species has the spin that is lowest in ωB97M-V, which is the main method. ωB97M(2) is a double hybrid.", "CCSD(T)": "On restricted Hartree–Fock orbitals, in x2c-TZVPPall, plus MP2's change on going to x2c-QZVPPall with added diffuse functions. Hf to Hg instead have cc-pwCVTZ-PP and cc-pwCVQZ-PP, with core potentials. The valence is correlated, with any shells just under it, and the rest is frozen. It isn't extrapolated to a complete basis.", "thermal_terms": "An ideal gas at 1 bar, of rigid rotors with PBE0-D3(BJ)'s unscaled harmonic vibrations. The entropy of modes under about 100 cm⁻¹ is damped by Grimme's formula. Only one conformer counts, so entropies and free energies of floppy molecules are rough. All the methods share these terms, and the spin–orbit shift.", "charges_and_bond_orders": "Intrinsic charges and spin populations come from the DFT code's own form of intrinsic atomic orbitals, and bond orders are Wiberg–Mayer indices in similar orbitals.", "spin_orbit_coupling": "Its shift is that of self-consistent two-component PBE0, in a triple-zeta basis with spin–orbit core potentials on heavy atoms. A light degenerate radical has its first-order lowering instead, and a free F, Cl or Br atom has its hydride's shift plus that lowering (an atom's from the DFT code's built-in PBE atom)."}, "check_against_measurements": "This reaction counts as unchecked, as the check had too few cases like it. On 30 measured exchange enthalpies (nearly all the mean, per ligand, of replacing all of a centre's halides, methyls or hydrides with HF or water), ωB97M-V is off by a mean of 5 kJ/mol (11%), and passes the marks that were set beforehand.", "check_of_the_search": "Of 139 random reactions that were searched again, with 2.5 times the effort and other random starts, 0 of 263 species and 2 of 32 saddles came out over 4 kJ/mol lower. The largest fall in a barrier was 41 kJ/mol (13%). The reaction enthalpies moved by a mean of 0.1 kJ/mol (0.04%). That leaves out 1 whose repeat hadn't ended.", "products_less_reactants": {"enthalpy_at_298_K_kJ_per_mol": {"ωB97M-V": -101.3, "PBE0-D3(BJ)": -95.7, "r²SCAN-D4": -111.4, "ωB97M(2)": -101.0, "CCSD(T)": -93.6}, "agreement": "The 5 values agree on its sign. They span 18 kJ/mol, or 18% of ωB97M-V's.", "its_parts_kJ_per_mol": {"ωB97M-V electronic energy": -104.0, "spin–orbit shift": 0.2, "PBE0-D3(BJ) zero-point energy": 3.8, "heating to 298 K": -1.3}, "PBE0-D3(BJ)_entropy_at_298_K_J_per_mol_K": 8, "ωB97M-V_Gibbs_energy_at_1_bar_kJ_per_mol": {"298 K": -104, "500 K": -105, "700 K": -105}, "D3(BJ)_dispersion's_part_of_PBE0's_value_kJ_per_mol": 5.1}, "barrier": {"path": "One step, in the reactant's spin, in which one molecule of the co-reactant binds to the centre, and passes a hydrogen to the leaving ligand's donor atom. No other mechanism was searched, and one may be faster. Any complex of the two reactants isn't calculated here. Where a Lewis acid meets a base such as NH3 or H2O, the barrier from their complex can be higher by 100 kJ/mol or more.", "search": "It's the lowest found in 16 tries with the learned potential OrbMol-v2, refined in PBE0-D3(BJ). Only the potential's own saddle, which lies close by, was followed downhill to both sides.", "check_against_measurements": "This kind of step is unchecked, as the check had no such case. A check on 9 measured activation energies (of β-hydride elimination from alkyls of B, Al and Ga, and of the decay of SiH4, Si2H6 and GeH4) missed its marks, as only 5 gave a saddle in PBE0. With ωB97M-V added for such saddles, 9 of the same cases give one, and ωB97M-V is off by a mean of 10 kJ/mol (6.3%), and most on Si2H6, whose saddle lies under its products. Its changes between like molecules are 83% off, and too few are clear for a verdict.", "from_the_separate_reactants_to_the_saddle_without_tunnelling": {"enthalpy_at_298_K_kJ_per_mol": {"ωB97M-V": 83.5, "PBE0-D3(BJ)": 78.8, "r²SCAN-D4": 61.4, "ωB97M(2)": 90.3, "CCSD(T)": 97.3}, "agreement": "The 5 values agree on its sign. They span 36 kJ/mol, or 43% of ωB97M-V's.", "its_parts_kJ_per_mol": {"ωB97M-V electronic energy": 91.0, "spin–orbit shift": 0.1, "PBE0-D3(BJ) zero-point energy": -2.3, "heating to 298 K": -5.3}, "PBE0-D3(BJ)_entropy_at_298_K_J_per_mol_K": -130, "ωB97M-V_Gibbs_energy_at_1_bar_kJ_per_mol": {"298 K": 122, "500 K": 149, "700 K": 175}, "D3(BJ)_dispersion's_part_of_PBE0's_value_kJ_per_mol": -6.1}, "saddle_in_PBE0-D3(BJ)": {"imaginary_wavenumber_cm⁻¹": 1007, "breaking": [{"bond": "F–H", "length_Å": 1.208, "order": 0.31}, {"bond": "Sn–C", "length_Å": 2.446, "order": 0.37}], "forming": [{"bond": "C–H", "length_Å": 1.337, "order": 0.46}, {"bond": "Sn–F", "length_Å": 2.323, "order": 0.19}], "moving_hydrogen's_intrinsic_charge_e": 0.34, "centre's_intrinsic_charge_e": 1.38, "atoms_Å": "Sn 0.000 0.000 0.000; C -1.889 -0.977 -0.099; H -2.080 -1.481 0.845; H -1.863 -1.720 -0.896; H -2.678 -0.256 -0.313; C 0.650 0.942 1.795; H 0.234 1.947 1.869; H 1.738 1.008 1.788; H 0.341 0.340 2.647; C 1.784 -1.172 -1.194; H 2.427 -2.059 -1.151; H 1.228 -1.236 -2.129; H 2.447 -0.308 -1.215; C 0.092 1.453 -1.597; H 1.079 1.912 -1.649; H -0.137 0.990 -2.557; H -0.646 2.233 -1.400; F 0.749 -1.966 0.985; H 1.289 -1.654 -0.049"}}, "rates": {"method": "Transition-state theory for this one path, with no tunnelling or recrossing, for a free precursor molecule in 100 Pa of the co-reactant. It's capped where the step or its reverse would outrun the collisions of hard spheres 5 Å across. Where the two bind by over about 90 kJ/mol, most of the precursor can be held as their complex, and reacts more slowly than this. It's the forward rate alone, in the high-pressure limit, so a small molecule at a reactor's pressure can be far slower, and a surface far faster. The rates aren't checked against measurements, and an error of 10 kJ/mol changes one 8-fold at 300 °C. The methods share their entropies, whose error can be tenfold too, and isn't in the spread.", "200 °C": {"log10_of_the_rate_per_s": {"ωB97M-V": -6.0, "PBE0-D3(BJ)": -5.5, "r²SCAN-D4": -3.6, "ωB97M(2)": -6.8, "CCSD(T)": -7.6}, "spread_across_methods_in_powers_of_ten": 4.0, "in_ωB97M-V": {"set_by": "the saddle", "ΔH_kJ_per_mol": 83, "log10_of_the_prefactor_of_exp(−ΔH/RT)_per_s": 3.1}}, "300 °C": {"log10_of_the_rate_per_s": {"ωB97M-V": -4.4, "PBE0-D3(BJ)": -3.9, "r²SCAN-D4": -2.4, "ωB97M(2)": -5.0, "CCSD(T)": -5.6}, "spread_across_methods_in_powers_of_ten": 3.3, "in_ωB97M-V": {"set_by": "the saddle", "ΔH_kJ_per_mol": 83, "log10_of_the_prefactor_of_exp(−ΔH/RT)_per_s": 3.2}}, "400 °C": {"log10_of_the_rate_per_s": {"ωB97M-V": -3.2, "PBE0-D3(BJ)": -2.8, "r²SCAN-D4": -1.5, "ωB97M(2)": -3.7, "CCSD(T)": -4.2}, "spread_across_methods_in_powers_of_ten": 2.8, "in_ωB97M-V": {"set_by": "the saddle", "ΔH_kJ_per_mol": 83, "log10_of_the_prefactor_of_exp(−ΔH/RT)_per_s": 3.3}}}, "species": [{"species": "SnMe4", "name": "tetramethyltin", "formula": "C4H12Sn", "spin": "singlet", "starts_relaxed": {"by the learned potential": 16, "by DFT, until clearly higher": 1}, "in_PBE0-D3(BJ)": {"bonds_to_the_centre": [{"ligand": "Me", "count": 4, "distances_Å": {"Sn–C": 2.149}, "bond_order": 0.88, "relaxed_force_constant_N_per_m": 212, "ligand's_intrinsic_charge_e": -0.3}], "angles_degrees": {"C–Sn–C": [109, 110]}, "centre's_charge_e": {"intrinsic": 1.19, "Bader": 1.61}, "dipole_moment_D": 0.0, "highest_filled_level_eV": -7.66, "orbital_gap_eV": 7.29, "zero_point_energy_kJ_per_mol": 376.8, "entropy_at_298_K_J_per_mol_K": 402, "strongest_harmonic_infrared_bands_[cm⁻¹,km/mol]": [[533, 98], [778, 240], [1218, 20], [3058, 53], [3151, 69]], "atoms_Å": "Sn 0.000 0.000 0.000; C -1.851 -1.079 0.164; H -1.741 -1.921 0.848; H -2.154 -1.461 -0.811; H -2.638 -0.425 0.541; C 0.585 0.716 1.939; H -0.180 1.378 2.346; H 1.522 1.269 1.873; H 0.722 -0.120 2.626; C 1.523 -1.304 -0.772; H 1.671 -2.153 -0.104; H 1.234 -1.681 -1.754; H 2.468 -0.769 -0.869; C -0.258 1.666 -1.333; H 0.669 2.235 -1.413; H -0.537 1.316 -2.327; H -1.042 2.328 -0.966"}}, {"species": "HF", "name": "hydrogen fluoride", "formula": "HF", "smiles": "F", "spin": "singlet"}, {"species": "SnMe3F", "name": "fluorotrimethyltin", "formula": "C3H9FSn", "spin": "singlet", "starts_relaxed": {"by the learned potential": 16, "by DFT, until clearly higher": 1}, "in_PBE0-D3(BJ)": {"bonds_to_the_centre": [{"ligand": "Me", "count": 3, "distances_Å": {"Sn–C": 2.132}, "bond_order": 0.87, "relaxed_force_constant_N_per_m": 221, "ligand's_intrinsic_charge_e": -0.28}, {"ligand": "F", "count": 1, "distances_Å": {"Sn–F": 1.945}, "bond_order": 0.57, "relaxed_force_constant_N_per_m": 328, "ligand's_intrinsic_charge_e": -0.63}], "angles_degrees": {"C–Sn–C": [115], "C–Sn–F": [104]}, "centre's_charge_e": {"intrinsic": 1.47, "Bader": 1.84}, "dipole_moment_D": 3.24, "highest_filled_level_eV": -8.1, "orbital_gap_eV": 7.56, "zero_point_energy_kJ_per_mol": 287.9, "entropy_at_298_K_J_per_mol_K": 397, "strongest_harmonic_infrared_bands_[cm⁻¹,km/mol]": [[161, 32], [548, 63], [584, 86], [721, 36], [787, 152]], "atoms_Å": "Sn 0.000 0.000 0.000; C 1.853 -1.055 -0.023; H 1.681 -2.097 0.242; H 2.533 -0.611 0.702; H 2.308 -1.010 -1.013; C 0.176 2.116 -0.201; H 0.880 2.495 0.539; H -0.796 2.579 -0.036; H 0.531 2.378 -1.197; C -1.541 -0.882 -1.181; H -2.483 -0.368 -0.994; H -1.651 -1.931 -0.910; H -1.302 -0.812 -2.242; F -0.634 -0.232 1.824"}}, {"species": "CH4", "name": "methane", "formula": "CH4", "smiles": "C", "spin": "singlet"}], "run_times": ["search over shapes, conformers and spins, with the learned potential OrbMol-v2, 4 runs (2 to 17 atoms): 10 to 44 s each on 4 vCPUs (AMD EPYC).", "PBE0-D3(BJ) relaxations and vibrations, in the DFT code (17 atoms): 74 s on 8 vCPUs (AMD EPYC).", "single points in four functionals, with PBE0's charges and bond orders, in the DFT code, 2 runs (17 to 19 atoms): 72 to 99 s each on 8 vCPUs (AMD EPYC).", "PBE0-D3(BJ) relaxations and vibrations, in the DFT code, 3 runs (2 to 14 atoms): 4 to 159 s each on 4 vCPUs (AMD EPYC).", "single points in four functionals, with PBE0's charges and bond orders, in the DFT code, 3 runs (2 to 14 atoms): 9 to 107 s each on 4 vCPUs (AMD EPYC).", "PBE0 single points without and with spin–orbit coupling, in the DFT code, 4 runs (2 to 17 atoms): 3 to 15 s each on 4 vCPUs (AMD EPYC).", "CCSD(T) in a triple-zeta basis, and MP2 in a quadruple-zeta one, in the DFT code, 3 runs (14 to 19 atoms): 73 to 256 s each on 16 vCPUs (AMD EPYC).", "CCSD(T) in a triple-zeta basis, and MP2 in a quadruple-zeta one, in the DFT code, 2 runs (2 to 5 atoms): 3 to 5 s each on 4 vCPUs (AMD EPYC).", "search for the saddle point, with the learned potential OrbMol-v2 (19 atoms): 244 s on 4 vCPUs (AMD EPYC).", "PBE0-D3(BJ) saddle search and vibrations, in the DFT code (19 atoms): 112 s on 8 vCPUs (AMD EPYC).", "PBE0 single points without and with spin–orbit coupling, in the DFT code (19 atoms): 12 s on 8 vCPUs (AMD EPYC)."]}